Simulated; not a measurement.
{"formula": "Ni6GaGe", "space_group": "Fm-3m", "property": "optical response and colour of a metal", "method": {"name": "r²SCAN", "program": "dft", "known_error": "In our tests on 21 metals, its reflectance near 633 nm missed the measured one by 4 percentage points in the median, but by 19 to 28 in copper, TiN and AuAl₂, and in an earlier test by 38 in VN."}, "notes": ["The spectrum is that of independent particles, without local fields or spin–orbit coupling. The free electrons' damping isn't calculated, but taken as 0.1 eV. The transitions between bands are smeared by 0.1 eV, and their lifetimes, which would smooth peaks and dips, are left out.", "A reflectance is a flat surface's at normal incidence, and the colour is that of its mirror reflection in daylight. They and ε are means over polarisations. The film is free-standing and has that mean ε, and the sunlight is AM1.5G. The sphere is far smaller than the wavelength, and a value for a range is a mean over photon energy.", "These are the figures of the magnetic order that is given, and can change much with that order. The plasma energy and colour can be far off if the moments are false.", "The lowest plasmon is taken as the first energy at which ε₁ rises through zero with an ε₂ under 2, or under 5 if that zero is sharp. The strongest peak of energy loss can lie far higher. Over 8 eV ε₁ often grazes zero, so the plasmon can be many eV wide, and another zero could have counted. Its energy hasn't been tested against measurement."], "caution": "The crystal's structure or ground state is in some doubt; see the notes after the results.", "values": {"unscreened_plasma_energy_of_free_electrons_eV": 2.88, "lowest_plasmon_eV": 18.06, "interband_onset_eV": null, "reflectance_percent": {"450 nm": 61, "550 nm": 70, "633 nm": 69, "650 nm": 69}, "permittivity_at_633_nm": {"ε1": -13, "ε2": 28}, "interband_ε2": {"0.5 eV": 34, "0.75 eV": 63, "1 eV": 78, "1.25 eV": 67, "1.5 eV": 49, "2 eV": 27, "3 eV": 8.7, "5 eV": 7.8}, "plasmonic_quality_−ε1/ε2_at_633_nm": 0.47, "colour_CIELAB": {"L*": 86, "a*": -3, "b*": 7, "C*": 7}, "sunlight_absorbed_by_an_opaque_piece_percent": 33, "daylight_through_a_10_nm_film_percent": 19, "absorption_of_a_small_sphere_in_water_um2_per_um3": {"400 to 700 nm": 17, "700 to 1350 nm": 2.6}, "mean_interband_ε2_from_800_to_2500_nm": 62}, "structure": {"cell": {"a": 7.07}, "sites": [["Ni", "24d", 0, 0.25, 0.25], ["Ga", "4a", 0, 0, 0], ["Ge", "4b", 0.5, 0.5, 0.5]], "relaxed_in": "r²SCAN", "starting_structure": "a guess, made by putting other elements into another crystal's structure, and relaxing or resizing it with learned potentials"}, "ground_state": {"method": "r²SCAN", "program": "dft", "energy_above_hull_meV_per_atom": 1, "magnetic_order": "ferromagnetic"}, "notes_on_the_results": {"notes": ["The mean ε₁ first rises through zero at 0.37 eV, but with an ε₂ of 43 that is too damped to count as a plasmon. The lowest zero that is sharp, or has little loss, is the plasmon at 18.06 eV.", "Up to 8 eV, the mean ε₂ of the transitions between bands has a local peak of 78 at 1.0 eV. It is already over 1 at 0.3 eV, the lowest energy that is looked at, so no onset is given. A clear window, in which it stays under 1 just above the plasmon, is looked for only where the plasmon lies under 5 eV.", "The absorption of a small sphere of it in water has no strong, clear peak between 0.5 and 5 eV, but rises to 56 μm² per μm³ by 5 eV. The sphere's plasmon needs ε₁ near −3.5 and a small ε₂.", "The remaining notes are on the crystal's structure and ground state.", "DFT often gives a metal weak moments that the real one lacks, so this one's may not be real."]}, "run_times": {"this_property": ["r²SCAN single point with independent-particle optics (8 atoms, 1,024 k-points, 132 bands, k·p interpolation between the k-points, spin-polarised): 2.6 min on 4 vCPUs (Intel Xeon)."]}}